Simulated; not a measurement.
{"formula": "CuFeICl3", "space_group": "P1", "property": "refractive index and optical absorption", "method": {"name": "r²SCAN+U+rVV10 by independent particles, moved to HSE06's gap, without excitons, local fields, phonons or spin–orbit coupling", "program": "dft", "known_error": "We have no test on magnets, and in our tests on 54 other crystals with direct gaps over 1.2 eV, it missed the refractive index measured below the gap by 3% on average."}, "notes": ["In a magnet one shift for all transitions is crude, and those within an ion's own shell, which colour many such crystals, are missing. If p, d or f levels of I form a band edge, spin–orbit coupling mixes them, which can brighten a weak or forbidden transition, though not one that parity forbids.", "The onsets share the error of HSE06's gap. In our tests on 44 magnetic insulators of 3d metals, HSE06 missed the measured gap, mostly an edge of absorption, by 0.7 eV on average, and was usually too wide.", "The remaining notes are on the crystal's structure and ground state.", "r²SCAN binds monovalent Cu in halides too weakly against divalent Cu and the metal, by 0.3 to 0.5 eV for each Cu atom in our tests against measurement. So it makes the real CuCl, CuBr and CuI unstable, and halides with less Cu too stable.", "In our tests on five chlorides and bromides, the gap in r²SCAN with a U was up to 1.5 eV too narrow.", "r²SCAN+U+rVV10 can choose the wrong magnetic order, or give one to a crystal that really has none."], "values": {"refractive_index_at_long_wavelengths": 2.22, "electronic_permittivity": 4.92, "refractive_index_at_589_nm": 3.44, "refractive_index_at_589_nm_by_polarisation": {"at 18° from b": 3.03, "at 25° from a": 3.17, "at 56° from c": 4.05}, "birefringence_at_long_wavelengths": 0.23, "birefringence_at_589_nm": 1.015, "abbe_number": null, "onset_of_direct_absorption_at_1_per_μm_eV": 2.09, "onset_above_band_gap_eV": 0.13, "onset_of_direct_absorption_at_10_per_μm_eV": 2.12, "direct_absorption_at_589_nm_per_μm": 7.1, "efficiency_of_an_ideal_solar_cell_0.5_μm_thick_by_direct_absorption_percent": 19.1}, "structure": {"cell": {"a": 5.465, "b": 5.641, "c": 6.42, "alpha": 67.21, "beta": 65.33, "gamma": 90.81}, "sites": [["Cu", "1a", 0, 0, 0], ["Fe", "1a", 0.2652, 0.7787, 0.4825], ["I", "1a", 0.8539, 0.3895, 0.744], ["Cl", "1a", 0.1316, 0.1093, 0.2524], ["Cl", "1a", 0.3662, 0.8846, 0.7429], ["Cl", "1a", 0.6203, 0.661, 0.2371]], "relaxed_in": "r²SCAN+U+rVV10 (U = 2.5 eV on Fe)", "starting_structure": "a calculated one from the Open Quantum Materials Database"}, "ground_state": {"method": "r²SCAN+U+rVV10", "program": "dft", "energy_above_hull_meV_per_atom": 109, "magnetic_order": "antiferromagnetic"}, "notes_on_the_results": {"notes": ["Every transition is moved up by 0.98 eV, which makes the least direct gap 2.09 eV, as in HSE06. The band gap in HSE06 is 1.96 eV, and without phonons nothing is absorbed between the two.", "The transition across r²SCAN+U+rVV10's least direct gap is weak: its Kane energy 2|p|²/m is 0.10 eV, as a mean over polarisations. No transition at that point up to 3.0 eV higher has a mean Kane energy of 1 eV. But absorption is strong just above that gap, so the transition across the least direct gap doesn't describe the edge.", "Up to 9 eV, the mean ε₂, smoothed by 0.1 eV, has peaks of 9.4 at 2.4 eV, 1.5 at 3.9 eV and 1.6 at 5.2 eV.", "Light of 589 nm lies above the direct gap, so the index there is the real part of a complex one, which we haven't tested and which can change fast with the wavelength. The mean index doesn't rise from 656 nm to 486, where it is 2.73 and 2.29, so it has no Abbe number.", "Sunlight (AM1.5G) offers 15.6 mA/cm² above the band gap of 1.96 eV, of which a film 500 nm thick on a mirror, with no reflection at its front, absorbs 12.6 by direct transitions. With only the radiative loss of a perfect absorber with that gap, a film's efficiency would be 19.1%."]}, "run_times": {"this_property": ["HSE06 single point with band energies (12 atoms, 24 k-points, bands at 5 k-points, spin-polarised): 52 s on 16 vCPUs (Intel Xeon).", "r²SCAN+U+rVV10 single point with independent-particle optics (12 atoms, 144 k-points, 142 bands, k·p interpolation between the k-points, spin-polarised): 2.6 min on 16 vCPUs (Intel Xeon).", "r²SCAN+U+rVV10 single point with independent-particle optics (12 atoms, 144 k-points, 1 k-point for the optics, 29 empty bands, spin-polarised): 3.1 min on 16 vCPUs (Intel Xeon).", "Together these used 1.8 vCPU-hours."]}}